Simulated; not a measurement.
{"formula": "K2CdF4", "space_group": "Pbam", "property": "orbital make-up of the electronic states", "method": {"name": "r²SCAN, with Löwdin's projections of the states", "program": "our DFT code", "known_error": "In our tests on 61 crystals, our DFT code and VASP agreed within 0.05 eV on a centre and 1 point on a share nine times in ten, but another choice of orbitals often changes a share by 10 to 60% of itself, and typically moves a centre by 0.1 eV, or by 0.3 for an early metal's d and 0.7 for a metal's p."}, "notes": ["Our DFT code projects the states on free atoms' orbitals, made orthogonal by Löwdin's method, and our own script averages over energy, so counts and shares are approximate.", "A shell's centre is the mean energy of the middle 80% of its filled states, over all its element's atoms, and its marks are the means around their 10% and 90% points. Its count includes its share of the bonds, so a formally empty shell has one too.", "What a shell has below the lowest energy that is counted, as in the 2s bands of N, O and F, is left out, so its count can be short.", "In our tests against measurement (in arXiv:1505.05245 and arXiv:2007.11150), r²SCAN put the d states of Zn and Cd 1.6 to 3.2 eV too high.", "Energies are from the valence-band top, and states are counted down to −12 eV, or −17 for K 3p and Cd 4d. A shell may have gaps between its marks, so its centre is a mean and needn't be a level. Weight in a distant band can pull a mark far out, and the centre too.", "The shares of the highest filled and the lowest empty state are means over any states that are degenerate with them. Those within 0.3 eV can differ, since a flatter band nearby can outweigh that state.", "The remaining notes are on the crystal's structure and ground state.", "The gap of a halide in r²SCAN is typically 25 to 35% too narrow, by our tests."], "caution": "Some of these results are doubtful; see the notes after them.", "values": {"filled_shells": {"K 3p": {"electrons_per_atom": 6.0, "centre_eV": -10.01, "lower_mark_eV": -10.2, "upper_mark_eV": -9.8}, "Cd 4d": {"electrons_per_atom": 10.0, "centre_eV": -4.86, "lower_mark_eV": -5.2, "upper_mark_eV": -2.7}, "F 2p": {"electrons_per_atom": 5.8, "centre_eV": -1.31, "lower_mark_eV": -2.9, "upper_mark_eV": -0.5}}, "shares_within_0.3_eV_of_the_valence_band_top_percent": {"F 2p": 80, "Cd 4d": 18, "the rest": 1}, "shares_within_0.3_eV_of_the_conduction_band_bottom_percent": {"F 2p": 8, "the rest": 92}, "shares_of_the_highest_filled_state_percent": {"F 2p": 81, "Cd 4d": 18, "the rest": 1}, "shares_of_the_lowest_empty_state_percent": {"F 2p": 6, "the rest": 94}}, "structure": {"cell": {"a": 6.393, "b": 10.528, "c": 3.578}, "sites": [["K", "4g", 0.0674, 0.3196, 0], ["Cd", "2b", 0, 0, 0.5], ["F", "4g", 0.2125, 0.0484, 0], ["F", "4h", 0.1367, 0.8108, 0.5]], "relaxed_in": "r²SCAN", "starting_structure": "a guess, made by putting other elements into another crystal's structure, and relaxing or resizing it with learned potentials"}, "ground_state": {"method": "r²SCAN", "program": "our DFT code", "energy_above_hull_meV_per_atom": 0, "magnetic_order": "none"}, "notes_on_the_results": {"notes": ["The highest energy at which K 3p holds most of the states is −9.74 eV, and the next band begins 4.45 eV above that.", "The rest of the states lies in shells that aren't named, such as most elements' outer s, or in no orbital, as between the atoms. At the conduction-band bottom it is so large that the named shells are a poor description. Most metals' empty p shells aren't projected on, so their neighbours' counts and shares take in part of that weight."]}, "run_times": {"this_property": ["Our DFT code, r²SCAN single point with density of states (14 atoms, 84 k-points, 864-point k-mesh for the density of states): 26 s on 16 vCPUs (Intel Xeon)."]}}